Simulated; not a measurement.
{"step": "Al(C2H5)3I* + Cu* → Al(C2H5)2I* + Cu(C2H5)*", "face": "η₂-CuAl(001)", "about": "Part of a network of reactions for the thermal atomic layer deposition of CuAl on itself. The slab was cut from the crystal at rev-vdW-DF2's lattice (a = 12.064, b = 4.085, c = 6.914 Å), and is 11.3 Å thick, with its lowest 70% of atoms held and Al and Cu outermost. That cell is monoclinic, with β = 124.9°. In rev-vdW-DF2 it had the lowest surface energy of 43 endings of 6 low-index faces that aren't polar, each in its smallest cell, at chemical potentials midway between those of the film's equilibria with its two neighbouring solids. In rev-vdW-DF2's tests of this slab with Cl, CO and an adatom, a finer k-mesh than the energies' moved an energy of adsorption by up to 0.02 eV (1.6%), a wider cell (where the site was the same) by 0.01 eV (1.1%), and more held layers by 0.05 eV (3.6%), where the percentages are of those energies' mean size. The film is taken to be this form of the crystal, though it may grow in another, or be amorphous.", "method": "Plane-wave PAW DFT in our DFT code. rev-vdW-DF2 made the structures and vibrations, from starts that learned potentials proposed, and r²SCAN+rVV10, optB88-vdW and RPBE are single points on those structures. optB88-vdW is close kin to rev-vdW-DF2, so their agreement shows little, and RPBE has no dispersion, so it binds large fragments too weakly. A star marks what is adsorbed. Each fragment is alone in its cell on a clean face, where a film that grows is crowded and rough. Energies are electronic, with no zero-point energy unless they say so. The slab is Al60Cu55, with its lowest 80 atoms held, in a cell of 1.23 nm² by 32.5 Å, with a dipole correction. Its k-mesh is 2×2 shifted for structures and 3×3 shifted for energies, which are extrapolated from a Gaussian smearing of 0.2 eV. Each energy had a search for lower electronic states. rev-vdW-DF2's also tested for a magnet, and the other methods have spin only where it found one. Wavenumbers are with the slab held still, so by the reduced mass the stretch of a bond to one of its atoms is too low, by up to about half where that atom is much the lighter. Reactants and products are each at their lowest found, and apart, from runs that aren't among those timed here. Atoms count as bonded within 1.22 times the sum of their covalent radii plus 0.1 Å, and hollows of different stacking aren't told apart.", "search": "The learned potential PET-MAD began 36 scans and 80 guesses with the bonds half made, and refined the lowest. Another learned potential climbed from 32 copies of the lowest tops. DFT tried 4 of the lowest paths, and a lower one may exist. Moves between sites and conformers are taken to be faster than the step. One calculator jumped between all these structures, which is the likely cause of any warning on its trajectory's energy.", "known_errors": ["Against 15 barriers of small molecules on Ru, Rh, Ir and NiAl, derived from measurements (three are those of functionals that match molecular beams, one of them RPBE), the mean absolute error was 0.41 eV (46% of the mean size) in rev-vdW-DF2, 0.50 (55%) in r²SCAN+rVV10, 0.35 (39%) in optB88-vdW and 0.16 (18%) in RPBE. On average rev-vdW-DF2 put the 7 from the gas 0.56 eV (77%) too low, the 5 splittings on the surface 0.29 eV (31%) too low and the 3 recombinations 0.28 eV (22%) too high. In rev-vdW-DF2, 29 differences between them of over 0.2 eV (0.87 on average) were 58% off, and 86% had the right sign. So rev-vdW-DF2 missed our pass mark (0.2 eV and 25%, with differences under 50% off and 85% right in sign). RPBE met it. Trends between faces are barely tested. No measured case had a halogen, a precursor or a large ligand, or was on Mo or a silicide.", "In all 26 whole reactions that were checked against tabulated enthalpies (of metal halides, carbonyls and RuO₄), all four methods put the way from the gaseous precursor to the film too far uphill, by a mean 1.6 to 1.9 eV a molecule (47% to 57% of the mean size). Their spread doesn't show this error, and how it's shared among the steps is unknown.", "A random 162 steps were searched again on PET-MAD alone, about three times as hard and from another seed. In rev-vdW-DF2 its top was over 0.1 eV lower (about 14% of a typical barrier) in 24, and that much higher in 11. Only 10 of the lower ones were converged saddles that lead to the products, and those were at most 0.5 eV lower.", "As a test of the program alone, VASP made r²SCAN+rVV10 single points on the same structures for 1099 steps of smaller fragments without spin. Its barriers differed from our DFT code's by a mean 0.004 eV (0.6% of their mean size), and by at most 0.03."], "outcome": "On the lowest proposed path DFT couldn't converge this step's saddle, so the barrier is only an estimate, which may be too high or too low. The top is no stationary point: DFT relaxed it with its reacting coordinates held where PET-MAD's path was highest, and with springs on any other bond within the adsorbate that was about to part. Its distances from the slab were held too, as a first relaxation slid away from that point or was otherwise unsound. ", "reaction_energy_eV": {"rev-vdW-DF2": -0.84, "r²SCAN+rVV10": -1.06, "optB88-vdW": -0.71, "RPBE": -0.62, "range": "0.44 eV, 54% of their mean size (0.35 eV without RPBE)", "signs": "agree"}, "in_rev-vdW-DF2": {"apart": {"Al(C2H5)3I*": "C to 1 Al; I to 1 Al", "Cu*": "Cu to 3 Al and 2 Cu", "Al(C2H5)2I*": "Al to 1 Al and 1 Cu; C to 1 Al; I to 1 Al", "Cu(C2H5)*": "Cu to 3 Al and 2 Cu; C to 1 Al"}, "at_the_top": {"bonds_to_the_slab_Å": {"C2–Al(s)": [2.13], "I23–Al(s)": [3.18], "Cu24–Al(s)": [2.41, 2.42, 2.49], "Cu24–Cu(s)": [2.49, 2.57]}, "own_bonds_Å": {"C2–C5": 1.54, "Al1–C9": 1.96, "C9–C12": 1.53, "Al1–C16": 1.96, "C16–C19": 1.53, "Al1–I23": 2.57, "C2–Cu24": 2.17}, "bader_charge_e": -1.29, "bader_charges_e": {"Al1": 2.12, "C2": -0.61, "C5": 0.01, "C9": -0.71, "C12": 0.02, "C16": -0.69, "C19": 0.04, "I23": -0.75, "Cu24": -0.57}, "work_function_eV": {"clean": 4.09, "with_it": 3.54}, "d_band_centre_of_the_bonded_atoms_when_clean_eV": -3.59, "largest_move_of_a_slab_atom_Å": 0.33}}, "run_times": ["a search for a fragment's poses with the learned potential PET-MAD (138 atoms): 2,154 s on 16 vCPUs (Intel Xeon).", "a search for a step's saddles with the learned potential PET-MAD (139 atoms): 7,002 s on 16 vCPUs (AMD EPYC).", "rev-vdW-DF2 search for a saddle and its ends in our DFT code, with the learned potential PET-MAD choosing the steps (139 atoms): 8,533 s on 16 vCPUs (Intel Xeon).", "rev-vdW-DF2 relaxation of a slab in our DFT code (115 atoms): 109 s on 16 vCPUs (Intel Xeon).", "rev-vdW-DF2 single point on a slab in our DFT code, with a search for lower electronic states, 3 runs (115 to 139 atoms): 58 to 965 s each on 16 vCPUs (Intel Xeon).", "r²SCAN+rVV10 single point on a slab in our DFT code, with a search for lower electronic states, 2 runs (115 to 139 atoms): 227 to 328 s each on 16 vCPUs (AMD EPYC).", "optB88-vdW single point on a slab in our DFT code, with a search for lower electronic states, 2 runs (115 to 139 atoms): 67 to 114 s each on 16 vCPUs (AMD EPYC, Intel Xeon).", "RPBE single point on a slab in our DFT code, with a search for lower electronic states, 2 runs (115 to 139 atoms): 57 to 68 s each on 16 vCPUs (AMD EPYC, Intel Xeon).", "searches for saddles and their ends with a learned potential, and not DFT (139 atoms): 31 s on one shared H100.", "rev-vdW-DF2 relaxation of a held top in our DFT code, with the learned potential PET-MAD choosing the steps (139 atoms): 181 s on 16 vCPUs (Intel Xeon).", "rev-vdW-DF2 force constants of an adsorbate by finite differences in our DFT code, 4 runs (139 atoms): 862 to 1,934 s each on 16 vCPUs (AMD EPYC, Intel Xeon)."]}